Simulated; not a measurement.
{"formula": "NaLiPb2Br6", "space_group": "R3", "property": "band gap", "method": {"name": "HSE06, without phonons or spin–orbit coupling, but for the values that name the coupling", "program": "dft", "known_error": "In our tests on 56 compounds of Tl, Pb or Bi, HSE06 without spin–orbit coupling missed the measured gap by 0.5 eV on average, and was usually too wide."}, "notes": ["HSE06's band edges were sought on its k-mesh, at points where the ground state's bands lie at or near their edges, and where its own levels pointed to a narrower gap. So a place that symmetry doesn't fix is usually taken from those bands, and is only rough.", "The change that spin–orbit coupling makes to the gap is from HSE06 made self-consistent with it.", "If this is a halide perovskite, its gap with the coupling is far too narrow: in our tests by 0.5 eV with germanium, and in static cubic cells by 1.1 to 2.1 with tin and 1.5 with lead.", "Coordinates of k are in the reciprocal axes of the conventional cell."], "values": {"band_gap_eV": 4.05, "gap_type": "indirect", "valence_top_at": "Γ", "conduction_bottom_at": "near k = (0.37, −0.26, 0.48)", "least_direct_gap_eV": 4.19, "least_direct_gap_at": "near k = (0.11, −0.04, 0.11)", "band_gap_with_spin_orbit_eV": 3.07, "least_direct_gap_with_spin_orbit_eV": 3.1}, "structure": {"cell": {"a": 7.374, "c": 19.492}, "sites": [["Na", "3a", 0, 0, 0], ["Li", "3a", 0, 0, 0.4992], ["Pb", "3a", 0, 0, 0.3018], ["Pb", "3a", 0, 0, 0.8038], ["Br", "9b", 0.0465, 0.3336, 0.5712], ["Br", "9b", 0.0549, 0.6986, 0.0748]], "relaxed_in": "r²SCAN+rVV10", "starting_structure": "a calculated one from the Alexandria database"}, "ground_state": {"method": "r²SCAN+rVV10", "program": "dft", "energy_above_hull_meV_per_atom": 31, "band_gap_eV": 3.63, "band_gap_with_spin_orbit_eV": 2.66, "magnetic_order": "none"}, "run_times": {"this_property": ["HSE06 single point with band energies, 2 runs (10 atoms, 16 k-points, bands at 4 k-points): 37 to 45 s each on 16 vCPUs (Intel Xeon).", "HSE06+SOC single point with band energies (10 atoms, 16 k-points, bands at 4 k-points): 5.3 min on 16 vCPUs (Intel Xeon).", "Together these used 1.8 vCPU-hours."]}}